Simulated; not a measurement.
{"formula": "Pd4Cu3Bi", "space_group": "P4/mmm", "property": "electric field gradients and quadrupole couplings", "method": {"name": "r²SCAN", "program": "our DFT code", "known_error": "In our tests on 74 crystals, 83 quadrupole couplings of various elements lay typically 10% from the measured ones, and within 25% four times in five, though small ones can be far off."}, "notes": ["The gradients are for atoms at rest. Vzz is the tensor's principal value of largest size. A coupling is the size of eQVzz/h, for the isotope's tabulated quadrupole moment Q (Stone, IAEA, INDC(NDS)-0833, 2021, and for Bi arXiv:2503.19488). A site's number counts its element's sites in the structure's order. The gradients are calculated with harder PAW data than usual, which can change the gradients at elements other than Bi by about a tenth.", "Spin–orbit coupling is left out, which can move the gradients at and beside Bi. In our tests it moved some heavy elements' by next to nothing, and Bi's in Bi₂Se₃ by over half.", "The gradient at Pd is what is left of large parts that cancel. In our repeats of gradients over 0.3 × 10²¹ V/m² that passed our other checks, our DFT code's and VASP's sizes differed by over a quarter at 3 of 36 sites of Pd and 12 of 55 of Pt."], "caution": "Some of these results are doubtful; see the notes after them.", "structure": {"cell": {"a": 4.089, "c": 7.101}, "sites": [["Pd", "4i", 0, 0.5, 0.2289], ["Cu", "1a", 0, 0, 0], ["Cu", "1b", 0, 0, 0.5], ["Cu", "1c", 0.5, 0.5, 0], ["Bi", "1d", 0.5, 0.5, 0.5]], "relaxed_in": "r²SCAN", "starting_structure": "a calculated one from the Alexandria database"}, "values": {"sites": {"Pd": {"Vzz_1e21_V_per_m2": -4.21, "asymmetry": 0.6, "isotope": "105Pd", "quadrupole_coupling_size_MHz": 67.1, "highest_NQR_line_MHz": 19.0}, "Cu1": {"Vzz_1e21_V_per_m2": -0.31, "asymmetry": 0.0, "isotope": "63Cu", "quadrupole_coupling_size_MHz": 1.67, "highest_NQR_line_MHz": 0.837}, "Cu2": {"Vzz_1e21_V_per_m2": -4.77, "asymmetry": 0.0, "isotope": "63Cu", "quadrupole_coupling_size_MHz": 25.4, "highest_NQR_line_MHz": 12.7}, "Cu3": {"Vzz_1e21_V_per_m2": 1.0, "asymmetry": 0.0, "isotope": "63Cu", "quadrupole_coupling_size_MHz": 5.3, "highest_NQR_line_MHz": 2.65}, "Bi": {"Vzz_1e21_V_per_m2": -16.5, "asymmetry": 0.0, "Vzz_axis": "along c", "isotope": "209Bi", "quadrupole_coupling_size_MHz": 168, "highest_NQR_line_MHz": 28.0}}}, "ground_state": {"method": "r²SCAN", "program": "our DFT code", "energy_above_hull_meV_per_atom": 35, "magnetic_order": "none"}, "notes_on_the_results": {"notes": ["By Löwdin's projections, Bi's p orbital along the axis of Vzz holds 1.12 electrons, and the two across it 1.09 each on average. These counts move charge from anions to cations, so they compare only between sites with like neighbours, and to about 0.03 electron. In our tests an imbalance of under 0.2 electron followed the gradient poorly.", "At Pd, Cu1, Cu2 and Cu3, a coarser mesh of k-points may change the gradient by up to a quarter, or by 0.04 × 10²¹ V/m² where it is small."]}, "run_times": {"this_property": ["Our DFT code, r²SCAN single point with electric field gradients (8 atoms, 3,136 k-points, 800 eV cutoff): 39 s on 16 vCPUs (AMD EPYC).", "Our DFT code, r²SCAN single point with electric field gradients (8 atoms, 1,536 k-points, 800 eV cutoff): 83 s on 4 vCPUs (AMD EPYC).", "Our DFT code, r²SCAN single point (8 atoms, 720 k-points): 23 s on 4 vCPUs (AMD EPYC).", "Together these used 17 vCPU-minutes."]}}